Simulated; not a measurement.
{"series": "F on the dangling bonds in a stack of SiO₂ on 4H-SiC(11-20)", "what_changes": "the site", "about": "These values are gathered from the members' own records, and the series may have further members that aren't given here. A pair of members is compared in the methods that have both. The methods disagree on it if two put it in opposite orders, each by more than any stated margin, and it's otherwise too close to tell if one is within that margin. Signs are counted likewise. A percentage is null where the mean size is within the margin. Agreement between methods doesn't show that they're right.", "quantities": [{"quantity": "the binding energy against the free atoms or radicals, in eV, with the Fermi level at mid-gap in 4H-SiC", "methods_and_checks": ["Plane-wave PAW DFT, with waves that fade out about a cutoff of 510 eV and end at 561, the one k-point (¼, ¼, ¼) and 0.01 eV of Gaussian smearing. The meta-GGA r²SCAN and the screened hybrid HSE06 each relaxed all the atoms, at a fixed lattice. The learned potential PET-MAD proposed the forms. Each defect is in its lowest held charge, and a group such as OH is whole unless a note says otherwise. A layer's band edges are calculated apart, in the same functional on a k-mesh, and lined up by the potential at its inner atoms. They are the bulk material's, and lack a thin layer's confinement, though a monolayer's are those of the lone sheet. A crystal's have r²SCAN's shift from spin–orbit coupling, which nothing else has, and a glass's lie in the tails of its bands. Against 10 measured activation energies of H₂'s reaction with dangling bonds and of the H's loss, with zero-point terms, HSE06 was 0.35 eV off on average (16% of their size). That missed our marks, but beat predicting no change between like cases. The others' mean misses were: HISS 0.36 eV (17%), r²SCAN 0.39 eV (18%). At the Si and Ge of a channel, its barriers counted from H₂ in the gas were on average 0.33 eV too low (21%), and its energies to free an H atom 0.48 eV too high (18%). Some of the measured barriers count from H₂ dissolved in the oxide, which could move that first error by 0.1 eV (6%) either way. Those are all in Si, SiGe, SiC or SiO₂, and no other material's, passivant's or step's energy was checked. r²SCAN's anharmonic X–H stretches were on average 2.6% from 12 measured ones, some of them on free surfaces. That failed our check, as it did no better between like cases than predicting no change. Against 10 measured levels of dangling bonds at Si and SiC under SiO₂, HSE06 was 0.58 eV off on average (28% of the gap). That failed our check, as it did no better between like cases than predicting no change. On Si its +1/0 levels were on average 0.31 eV too low (28%), and its 0/−1 levels 0.13 eV too high (12%). On SiC those of a C adatom over a second-layer C, which may not be the measured centre, were 2.01 eV too high (62%). On the hollow site, which was tried afterwards, its +1/0 level was 0.43 eV too low (13%), and its 0/−1 level 0.92 eV too high (28%). Against 46 measured levels of main-group defects in bulk crystals, placed in the middle of such stacks' channels, HSE06 gave a value for 43, and was 0.13 eV off on average (7% of the gap). That missed our marks, but beat predicting no change between like cases. Against 24 measured levels of transition metals placed likewise, HSE06 was 0.18 eV off on average (13% of the gap). That passed our check. Against 9 measured levels in insulators, which are less surely assigned, HSE06 gave a value for 7, and was 0.54 eV off on average (8% of the insulator's calculated gap), mostly too low. That missed our marks, but beat predicting no change between like cases. Against 36 measured valence offsets at insulators, HSE06 was 0.73 eV off on average (36% of their size), mostly too low. That missed our marks, but beat predicting no change between like cases. HSE06's isotropic hyperfine couplings were a median of 22% from 9 measured ones. That missed our marks, but beat predicting no change between like cases."], "members": [{"member": "a dangling bond on C, backed by three Si, at H161, 0.9 Å into the 4H-SiC from interface 1, 4H-SiC(11-20) under SiO₂", "note": "The stack was built round an H atom at this site, so a larger passivant may have less room than one that was there as the insulator grew.", "HSE06": 3.62, "HISS": 3.61, "r²SCAN": 3.69}, {"member": "a dangling bond on C, backed by three Si, at H163, 0.9 Å into the 4H-SiC from interface 2, 4H-SiC(11-20) under SiO₂", "note": "The stack was built round an H atom at this site, so a larger passivant may have less room than one that was there as the insulator grew. In HSE06's charge −1 the passivant has left the defect's own atoms, and bonds to Si11. In HSE06's charge −2 the passivant has left the defect's own atoms, and bonds to Si11. Bare: In r²SCAN the search found a lower electronic state for charge +1, whose energy is given without a relaxation of its own. With the passivant: In HSE06's charge −1 and −2 every held start rebonded, so that the defect left the site at which it was made, or spread into the glass. A level to a charge that stayed includes that rearrangement, which needn't be undone when the carrier returns. With the passivant: In HSE06's charge −2 the defect's rebonding has left C30 short of a bond, about 3 Å away and 2.4 Å into the 4H-SiC from interface 2, 4H-SiC(11-20) under SiO₂. A carrier on such an atom counts as staying at the defect, but the place given and the model of the images don't follow it there. ", "HSE06": 3.04, "HISS": 3.01, "r²SCAN": 3.28}, {"member": "a dangling bond on Si, backed by three C, at H162, 0.8 Å into the 4H-SiC from interface 1, 4H-SiC(11-20) under SiO₂", "note": "At mid-gap HSE06 has the charge +1 when bare, and 0 with the passivant. The stack was built round an H atom at this site, so a larger passivant may have less room than one that was there as the insulator grew. Bare: In charge +1 the atoms ended in different forms in HSE06 and r²SCAN, so part of their difference is one of structure. ", "HSE06": 6.27, "HISS": 6.42, "r²SCAN": 6.48}, {"member": "a dangling bond on Si, backed by three C, at H164, 0.8 Å into the 4H-SiC from interface 2, 4H-SiC(11-20) under SiO₂", "note": "At mid-gap HSE06 has the charge +1 when bare, and 0 with the passivant. The stack was built round an H atom at this site, so a larger passivant may have less room than one that was there as the insulator grew.", "HSE06": 5.73, "HISS": 5.88, "r²SCAN": 6.08}], "agreement": {"margin": 0.05, "all methods": {"on_each_member's_sign": {"agree": 4, "disagree": 0}, "on_each_pair's_order": {"agree": 6, "disagree": 0}}, "HISS against HSE06": {"on_each_member's_sign": {"agree": 4, "disagree": 0}, "on_each_pair's_order": {"agree": 6, "disagree": 0}, "mean_difference": 0.065, "mean_absolute_difference_as_percent_of_the_mean_size": 1.8, "mean_absolute_difference_in_changes_between_members_as_percent_of_their_mean_size": 5.9}, "r²SCAN against HSE06": {"on_each_member's_sign": {"agree": 4, "disagree": 0}, "on_each_pair's_order": {"agree": 6, "disagree": 0}, "mean_difference": 0.218, "mean_absolute_difference_as_percent_of_the_mean_size": 4.7, "mean_absolute_difference_in_changes_between_members_as_percent_of_their_mean_size": 7.4}}}, {"quantity": "the energy that passivation takes up, in eV, with atoms exchanged with their elements and the Fermi level at mid-gap in 4H-SiC", "methods_and_checks": ["Plane-wave PAW DFT, with waves that fade out about a cutoff of 510 eV and end at 561, the one k-point (¼, ¼, ¼) and 0.01 eV of Gaussian smearing. The meta-GGA r²SCAN and the screened hybrid HSE06 each relaxed all the atoms, at a fixed lattice. The learned potential PET-MAD proposed the forms. Each defect is in its lowest held charge, and a group such as OH is whole unless a note says otherwise. A layer's band edges are calculated apart, in the same functional on a k-mesh, and lined up by the potential at its inner atoms. They are the bulk material's, and lack a thin layer's confinement, though a monolayer's are those of the lone sheet. A crystal's have r²SCAN's shift from spin–orbit coupling, which nothing else has, and a glass's lie in the tails of its bands. Against 10 measured activation energies of H₂'s reaction with dangling bonds and of the H's loss, with zero-point terms, HSE06 was 0.35 eV off on average (16% of their size). That missed our marks, but beat predicting no change between like cases. The others' mean misses were: HISS 0.36 eV (17%), r²SCAN 0.39 eV (18%). At the Si and Ge of a channel, its barriers counted from H₂ in the gas were on average 0.33 eV too low (21%), and its energies to free an H atom 0.48 eV too high (18%). Some of the measured barriers count from H₂ dissolved in the oxide, which could move that first error by 0.1 eV (6%) either way. Those are all in Si, SiGe, SiC or SiO₂, and no other material's, passivant's or step's energy was checked. r²SCAN's anharmonic X–H stretches were on average 2.6% from 12 measured ones, some of them on free surfaces. That failed our check, as it did no better between like cases than predicting no change. Against 10 measured levels of dangling bonds at Si and SiC under SiO₂, HSE06 was 0.58 eV off on average (28% of the gap). That failed our check, as it did no better between like cases than predicting no change. On Si its +1/0 levels were on average 0.31 eV too low (28%), and its 0/−1 levels 0.13 eV too high (12%). On SiC those of a C adatom over a second-layer C, which may not be the measured centre, were 2.01 eV too high (62%). On the hollow site, which was tried afterwards, its +1/0 level was 0.43 eV too low (13%), and its 0/−1 level 0.92 eV too high (28%). Against 46 measured levels of main-group defects in bulk crystals, placed in the middle of such stacks' channels, HSE06 gave a value for 43, and was 0.13 eV off on average (7% of the gap). That missed our marks, but beat predicting no change between like cases. Against 24 measured levels of transition metals placed likewise, HSE06 was 0.18 eV off on average (13% of the gap). That passed our check. Against 9 measured levels in insulators, which are less surely assigned, HSE06 gave a value for 7, and was 0.54 eV off on average (8% of the insulator's calculated gap), mostly too low. That missed our marks, but beat predicting no change between like cases. Against 36 measured valence offsets at insulators, HSE06 was 0.73 eV off on average (36% of their size), mostly too low. That missed our marks, but beat predicting no change between like cases. HSE06's isotropic hyperfine couplings were a median of 22% from 9 measured ones. That missed our marks, but beat predicting no change between like cases."], "members": [{"member": "a dangling bond on C, backed by three Si, at H161, 0.9 Å into the 4H-SiC from interface 1, 4H-SiC(11-20) under SiO₂", "note": "The stack was built round an H atom at this site, so a larger passivant may have less room than one that was there as the insulator grew.", "HSE06": -2.85, "HISS": -2.96, "r²SCAN": -2.83}, {"member": "a dangling bond on C, backed by three Si, at H163, 0.9 Å into the 4H-SiC from interface 2, 4H-SiC(11-20) under SiO₂", "note": "The stack was built round an H atom at this site, so a larger passivant may have less room than one that was there as the insulator grew. In HSE06's charge −1 the passivant has left the defect's own atoms, and bonds to Si11. In HSE06's charge −2 the passivant has left the defect's own atoms, and bonds to Si11. Bare: In r²SCAN the search found a lower electronic state for charge +1, whose energy is given without a relaxation of its own. With the passivant: In HSE06's charge −1 and −2 every held start rebonded, so that the defect left the site at which it was made, or spread into the glass. A level to a charge that stayed includes that rearrangement, which needn't be undone when the carrier returns. With the passivant: In HSE06's charge −2 the defect's rebonding has left C30 short of a bond, about 3 Å away and 2.4 Å into the 4H-SiC from interface 2, 4H-SiC(11-20) under SiO₂. A carrier on such an atom counts as staying at the defect, but the place given and the model of the images don't follow it there. ", "HSE06": -2.26, "HISS": -2.36, "r²SCAN": -2.43}, {"member": "a dangling bond on Si, backed by three C, at H162, 0.8 Å into the 4H-SiC from interface 1, 4H-SiC(11-20) under SiO₂", "note": "At mid-gap HSE06 has the charge +1 when bare, and 0 with the passivant. The stack was built round an H atom at this site, so a larger passivant may have less room than one that was there as the insulator grew. Bare: In charge +1 the atoms ended in different forms in HSE06 and r²SCAN, so part of their difference is one of structure. ", "HSE06": -5.49, "HISS": -5.77, "r²SCAN": -5.62}, {"member": "a dangling bond on Si, backed by three C, at H164, 0.8 Å into the 4H-SiC from interface 2, 4H-SiC(11-20) under SiO₂", "note": "At mid-gap HSE06 has the charge +1 when bare, and 0 with the passivant. The stack was built round an H atom at this site, so a larger passivant may have less room than one that was there as the insulator grew.", "HSE06": -4.95, "HISS": -5.23, "r²SCAN": -5.23}], "agreement": {"margin": 0.05, "all methods": {"on_each_member's_sign": {"agree": 4, "disagree": 0}, "on_each_pair's_order": {"agree": 6, "disagree": 0}}, "HISS against HSE06": {"on_each_member's_sign": {"agree": 4, "disagree": 0}, "on_each_pair's_order": {"agree": 6, "disagree": 0}, "mean_difference": -0.192, "mean_absolute_difference_as_percent_of_the_mean_size": 5.0, "mean_absolute_difference_in_changes_between_members_as_percent_of_their_mean_size": 6.0}, "r²SCAN against HSE06": {"on_each_member's_sign": {"agree": 4, "disagree": 0}, "on_each_pair's_order": {"agree": 6, "disagree": 0}, "mean_difference": -0.14, "mean_absolute_difference_as_percent_of_the_mean_size": 3.9, "mean_absolute_difference_in_changes_between_members_as_percent_of_their_mean_size": 8.0}}}]}